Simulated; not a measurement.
{"formula": "Eu2NbVO6", "space_group": "P2_1/c", "property": "relaxed structure and formation energy", "method": {"name": "r²SCAN+U (U = 1 eV on V)", "program": "dft", "known_error": "On oxides and halides with a U in our tests, it missed measured formation enthalpies by 0.03 eV per atom and volumes by 1% on average. Its competing phases and elements may have used any of our builds. Put on one zero, their energies agreed within 0.13 meV per atom in nine of ten, but about one magnetic run in fifty ended in another state."}, "notes": ["A learned potential took the relaxation's first steps, and DFT finished it. No distortion of lower symmetry was looked for, except any that an order of spins or orbitals brings, so the crystal may be unstable against one.", "The hull is built from a list of measured and predicted phases of these elements, in the same method. Most of those were relaxed by a learned potential and then loosely by DFT, which in a few left the potential's cell as it was.", "The energies of the metals with a U, and of O₂, F₂ and Cl₂, each have a shift that is fitted to measured formation enthalpies.", "A label such as O1 counts that element's sites, in the structure's order.", "r²SCAN can make the volume of a compound of divalent Eu 5% too small.", "r²SCAN+U can choose the wrong magnetic order, or give one to a crystal that really has none."], "caution": "Some of these results are doubtful; see the notes after them.", "structure": {"cell": {"a": 5.559, "b": 5.65, "c": 9.636, "beta": 125.02}, "sites": [["Eu", "4e", 0.263, 0.0445, 0.7527], ["Nb", "2a", 0, 0, 0], ["V", "2d", 0.5, 0, 0.5], ["O", "4e", 0.1713, 0.0176, 0.2468], ["O", "4e", 0.2501, 0.7177, 0.0412], ["O", "4e", 0.323, 0.2094, 0.039]], "relaxed_in": "r²SCAN+U (U = 1 eV on V)", "before_relaxation": {"source": "a guess, made by putting other elements into another crystal's structure, and relaxing or resizing it with learned potentials", "space_group": "P2_1/c", "cell": {"a": 5.571, "b": 5.648, "c": 9.66, "beta": 125.14}, "sites": [["Eu", "4e", 0.2598, 0.0411, 0.751], ["Nb", "2a", 0, 0, 0], ["V", "2d", 0.5, 0, 0.5], ["O", "4e", 0.1747, 0.0165, 0.2499], ["O", "4e", 0.252, 0.7137, 0.0404], ["O", "4e", 0.3265, 0.2123, 0.0389]]}}, "values": {"formation_energy_eV_per_atom": -3.183, "energy_above_hull_meV_per_atom": 0, "band_gap_eV": 0.11, "gap_is_direct": true, "least_direct_gap_eV": 0.11, "density_g_per_cm3": 7.29, "volume_Å3_per_atom": 12.39, "magnetic_order": "antiferromagnetic", "kind_of_order_is_decided_in_this_method": true, "net_moment_μB_per_formula_unit": 0.0, "dimensions_of_bonding": 3, "is_polar": false, "nearest_neighbours_Å": {"Nb–O": 1.99, "V–O": 2.05, "Eu–O": 2.44}, "neighbours": {"Eu": "10 O (8 at 2.44 to 2.80 and 2 at 3.16 to 3.21 Å) [2 more O at 3.37 to 3.40 Å]", "Nb": "6 O (2 at 1.99 and 4 at 2.00 Å) [NbO₆ octahedron]", "V": "6 O (2 at 2.05 and 4 at 2.06 Å) [VO₆ octahedron]", "O1": "1 Nb at 1.99 Å, 1 V at 2.05 Å (Nb–O–V 155°) and 4 Eu (2 at 2.44 to 2.52 and 2 at 3.16 to 3.21 Å)", "O2": "1 Nb at 2.00 Å, 1 V at 2.06 Å (Nb–O–V 155°) and 3 Eu (1 at 2.49, 1 at 2.63 and 1 at 2.80 Å)", "O3": "1 Nb at 2.00 Å, 1 V at 2.06 Å (Nb–O–V 156°) and 3 Eu (1 at 2.47, 1 at 2.66 and 1 at 2.75 Å)"}, "shortest_distances_of_other_pairs_Å": {"Eu–V": 3.23, "Eu–Nb": 3.26, "Eu–Eu": 3.88, "Nb–V": 3.95}, "lowest_mixture_of_other_formulas": [{"formula": "Eu2Nb2O7", "space_group": "Cmc2_1", "share_of_atoms": 0.4, "formation_energy_eV_per_atom": -3.285, "structure_is_by_analogy": true}, {"formula": "EuV2O4", "space_group": "P2_1/c", "share_of_atoms": 0.318, "formation_energy_eV_per_atom": -2.776, "structure_is_by_analogy": true}, {"formula": "Eu3NbO6", "space_group": "P2_1/c", "share_of_atoms": 0.273, "formation_energy_eV_per_atom": -3.335, "structure_is_from": "the Materials Project"}, {"formula": "V", "share_of_atoms": 0.009}], "energy_above_that_mixture_meV_per_atom": -76}, "notes_on_the_results": {"notes": ["Through its 10 O, Eu shares faces with 2 Eu, 2 Nb and 2 V, edges with 4 Eu, 2 Nb and 2 V, and corners with 8 Eu. Through its 6 O, Nb shares faces with 4 Eu, edges with 4 Eu, and corners with 6 V. Through its 6 O, V shares faces with 4 Eu, edges with 4 Eu, and corners with 6 Nb.", "The formation energy is relative to distorted bcc Eu (antiferromagnetic in r²SCAN), bcc Nb, V's fitted energy and O₂'s fitted energy.", "Learned potentials relaxed some other structures of this formula and put them higher, and DFT didn't calculate them. The nearest is in space group Fm-3m, and is estimated to lie about 65 meV per atom higher.", "The relaxed crystal is itself among the listed phases, one built by analogy with a form of Sr₂NbVO₆.", "The lowest calculated mixture of competing phases rests on the fitted energy of V, with which that metal's compounds are usually off by 0.1 eV for each of its atoms, and seldom by over 0.3. Alloys and other metal-rich compounds of V are left out in r²SCAN+U, and one of them might lower the mixture.", "Occupations of the d shells' natural orbitals, out of 1 for each spin, with U = 1 eV on V: V, majority 0.95 × 2, 0.54, 0.20 × 2 and minority 0.18, 0.17, 0.08, 0.07, 0.06.", "The electrons with a U may settle in several states, and this is the lowest that a search found in this cell.", "The band gap is direct, at Γ. r²SCAN puts europium's filled 4f states too high, so the real gap may be much wider than r²SCAN's."]}, "run_times": {"relaxation_and_ground_state": ["The learned potential PET-OMat, first guess at the structure, which DFT may not use (20 atoms): 13 s on 4 vCPUs (AMD EPYC).", "r²SCAN+U single point, 4 runs (20 atoms, spin-polarised): from 28 s (24 k-points, light settings) to 41 s (36 k-points) on 4 vCPUs (Intel Xeon), summing to 2.4 min.", "r²SCAN+U single point, 26 runs (spin-polarised): from 10 s (20 atoms, 72 k-points, light settings) to 4.5 min (20 atoms, 400 k-points) on 16 vCPUs (Intel Xeon), summing to 26 min.", "r²SCAN+U search for the lowest filling of the orbitals, 2 runs (20 atoms, 12 k-points, spin-polarised, light settings): 65 s to 3.9 min each on 4 vCPUs (Intel Xeon).", "r²SCAN+U relaxation, 4 runs (spin-polarised): from 58 s (20 atoms, 150 k-points, 5 steps) to 3.3 min (40 atoms, 80 k-points, 6 steps) on 16 vCPUs (Intel Xeon), summing to 9.9 min.", "r²SCAN+U single point, 2 runs (spin-polarised, light settings): 2.1 min (20 atoms, 72 k-points) and 7.4 min (40 atoms, 36 k-points) on 16 vCPUs (Intel Xeon).", "r²SCAN+U single point with band energies, 2 runs (20 atoms, 400 k-points, spin-polarised): 46 s (bands at 8 k-points) and 62 s (bands at 278 k-points) on 16 vCPUs (AMD EPYC).", "Together these used 13 vCPU-hours."]}}